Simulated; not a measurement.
{"reaction": "InBr3(NHMe2) → InBr3 + HNMe2", "what": "Loss of NHMe2 from tribromo(dimethylamine)indium as a neutral molecule, in the gas", "ligands": {"NHMe2": "dimethylamine"}, "about": "Each species is calculated as one uncharged molecule in vacuum, in its lowest form found, whatever its form in a real solid, liquid or vapour. Molecules are chosen to fill series, and some have never been made.", "series": ["Loss of NHMe2 from MBr3(NHMe2) as a neutral molecule, in the gas", "Loss of L from InBr3L as a neutral molecule, in the gas", "Loss of NHMe2 from In(NHMe2)Z3 as a neutral molecule, in the gas"], "method": {"program": "The DFT code, in Gaussian basis sets, with all electrons and scalar relativity (X2C).", "structures": "Shapes, conformers and spins were searched with the learned potential OrbMol-v2. The lowest few of each spin were then relaxed in PBE0-D3(BJ), which also gave the harmonic vibrations. That used x2c-TZVPPall on C and H, and the energies' basis on other atoms.", "energies": "Single points on those structures, each with a search for lower electronic states, in x2c-TZVPPall (quadruple zeta from K on) with added diffuse functions, and with no counterpoise correction. Open shells are unrestricted, and so is a singlet where that lowers it. Each species has the spin that is lowest in ωB97M-V, which is the main method. ωB97M(2) is a double hybrid.", "CCSD(T)": "On restricted Hartree–Fock orbitals, in x2c-TZVPPall, plus MP2's change on going to x2c-QZVPPall with added diffuse functions. Hf to Hg instead have cc-pwCVTZ-PP and cc-pwCVQZ-PP, with core potentials. The valence is correlated, with any shells just under it, and the rest is frozen. It isn't extrapolated to a complete basis.", "thermal_terms": "An ideal gas at 1 bar, of rigid rotors with PBE0-D3(BJ)'s unscaled harmonic vibrations. The entropy of modes under about 100 cm⁻¹ is damped by Grimme's formula. Only one conformer counts, so entropies and free energies of floppy molecules are rough. All the methods share these terms, and the spin–orbit shift.", "charges_and_bond_orders": "Intrinsic charges and spin populations come from the DFT code's own form of intrinsic atomic orbitals, and bond orders are Wiberg–Mayer indices in similar orbitals.", "spin_orbit_coupling": "Its shift is that of self-consistent two-component PBE0, in a triple-zeta basis with spin–orbit core potentials on heavy atoms. A light degenerate radical has its first-order lowering instead, and a free F, Cl or Br atom has its hydride's shift plus that lowering (an atom's from the DFT code's built-in PBE atom)."}, "check_against_measurements": "On 25 measured binding enthalpies of neutral ligands (mostly CO on transition metals, and amines and ethers on group 13), ωB97M-V is off by a mean of 13 kJ/mol (12%), and misses the marks that were set beforehand. Its changes between like molecules are 52% off, and 23 of the 27 clear ones have the right sign. The other methods' mean errors are PBE0-D3(BJ) 14% (a miss), r²SCAN-D4 17% (a miss), ωB97M(2) 27% (a miss), CCSD(T) 9.9% on 18. CCSD(T)'s leaves out 2 cases with a free Cu atom or opposed spins, withheld by a rule made after this check showed that such values can be far off.", "check_of_the_search": "Of 139 random reactions that were searched again, with 2.5 times the effort and other random starts, 0 of 263 species and 2 of 32 saddles came out over 4 kJ/mol lower. The largest fall in a barrier was 41 kJ/mol (13%). The reaction enthalpies moved by a mean of 0.1 kJ/mol (0.04%). That leaves out 1 whose repeat hadn't ended.", "products_less_reactants": {"enthalpy_at_298_K_kJ_per_mol": {"ωB97M-V": 137.7, "PBE0-D3(BJ)": 133.5, "r²SCAN-D4": 134.3, "ωB97M(2)": 141.4, "CCSD(T)": 142.8}, "agreement": "The 5 values agree on its sign. They span 9 kJ/mol, or 7% of ωB97M-V's.", "its_parts_kJ_per_mol": {"ωB97M-V electronic energy": 147.6, "spin–orbit shift": -0.6, "PBE0-D3(BJ) zero-point energy": -9.0, "heating to 298 K": -0.3}, "PBE0-D3(BJ)_entropy_at_298_K_J_per_mol_K": 162, "ωB97M-V_Gibbs_energy_at_1_bar_kJ_per_mol": {"298 K": 89, "500 K": 54, "700 K": 20}, "D3(BJ)_dispersion's_part_of_PBE0's_value_kJ_per_mol": 20.1}, "the_broken_bond_in_PBE0-D3(BJ)": {"ligand": "NHMe2", "distances_Å": {"In–N": 2.281}, "bond_order": 0.39, "relaxed_force_constant_N_per_m": 105, "ligand's_intrinsic_charge_e": 0.27, "ligand's_Bader_charge_e": 0.16, "electronic_energy_to_part_the_unrelaxed_fragments_kJ_per_mol": 161, "their_relaxation_afterwards_kJ_per_mol": {"the rest": -15, "the ligand": -3}}, "ceilings_on_the_rate": {"method": "A rough ceiling, as no path was searched: the equilibrium constant, times the rate at which the two products would rejoin if every collision of hard spheres 5 Å across did so, and at most kT/h. A barrier to rejoining, a change of spin or the need to line up makes the real rate lower, perhaps by powers of ten. It's the forward rate alone, in the high-pressure limit, so a small molecule at a reactor's pressure can be far slower, and a surface far faster. The rates aren't checked against measurements, and an error of 10 kJ/mol changes one 8-fold at 300 °C. The methods share their entropies, whose error can be tenfold too, and isn't in the spread.", "200 °C": {"log10_of_the_rate_per_s": {"ωB97M-V": 3.3, "PBE0-D3(BJ)": 3.7, "r²SCAN-D4": 3.6, "ωB97M(2)": 2.8, "CCSD(T)": 2.7}, "spread_across_methods_in_powers_of_ten": 1.0, "in_ωB97M-V": {"set_by": "the products' parting", "ΔH_kJ_per_mol": 135, "log10_of_the_prefactor_of_exp(−ΔH/RT)_per_s": 18.2}}, "300 °C": {"log10_of_the_rate_per_s": {"ωB97M-V": 5.9, "PBE0-D3(BJ)": 6.3, "r²SCAN-D4": 6.2, "ωB97M(2)": 5.6, "CCSD(T)": 5.5}, "spread_across_methods_in_powers_of_ten": 0.9, "in_ωB97M-V": {"set_by": "the products' parting", "ΔH_kJ_per_mol": 134, "log10_of_the_prefactor_of_exp(−ΔH/RT)_per_s": 18.1}}, "400 °C": {"log10_of_the_rate_per_s": {"ωB97M-V": 7.8, "PBE0-D3(BJ)": 8.1, "r²SCAN-D4": 8.0, "ωB97M(2)": 7.5, "CCSD(T)": 7.4}, "spread_across_methods_in_powers_of_ten": 0.7, "in_ωB97M-V": {"set_by": "the products' parting", "ΔH_kJ_per_mol": 133, "log10_of_the_prefactor_of_exp(−ΔH/RT)_per_s": 18.1}}}, "species": [{"species": "InBr3(NHMe2)", "name": "tribromo(dimethylamine)indium", "formula": "C2H7Br3InN", "spin": "singlet", "starts_relaxed": {"by the learned potential": 32, "by DFT, until clearly higher": 1}, "in_PBE0-D3(BJ)": {"bonds_to_the_centre": [{"ligand": "Br", "count": 3, "distances_Å": {"In–Br": 2.476}, "bond_order": 0.87, "relaxed_force_constant_N_per_m": 166, "ligand's_intrinsic_charge_e": -0.35}, {"ligand": "NHMe2", "count": 1, "distances_Å": {"In–N": 2.281}, "bond_order": 0.39, "relaxed_force_constant_N_per_m": 105, "ligand's_intrinsic_charge_e": 0.27}], "angles_degrees": {"Br–In–Br": [117, 118], "Br–In–N": [99]}, "centre's_charge_e": {"intrinsic": 0.77, "Bader": 1.49}, "dipole_moment_D": 6.02, "highest_filled_level_eV": -8.03, "orbital_gap_eV": 6.19, "zero_point_energy_kJ_per_mol": 257.9, "entropy_at_298_K_J_per_mol_K": 474, "strongest_harmonic_infrared_bands_[cm⁻¹,km/mol]": [[265, 84], [930, 54], [1017, 55], [1504, 36], [3048, 62]], "atoms_Å": "In 0.000 0.000 0.000; Br 1.429 -1.309 1.541; Br -2.255 -0.880 -0.523; Br 0.276 2.461 -0.022; C 0.972 -1.937 -2.257; N 1.051 -0.501 -1.962; C 2.433 -0.007 -1.968; H 1.448 -2.167 -3.214; H 1.481 -2.485 -1.464; H -0.072 -2.245 -2.282; H 0.519 0.006 -2.662; H 2.435 1.067 -1.786; H 2.984 -0.499 -1.167; H 2.921 -0.221 -2.922"}}, {"species": "InBr3", "name": "indium tribromide", "formula": "Br3In", "spin": "singlet", "starts_relaxed": {"by the learned potential": 16, "by DFT, until clearly higher": 3}, "in_PBE0-D3(BJ)": {"bonds_to_the_centre": [{"ligand": "Br", "count": 3, "distances_Å": {"In–Br": 2.436}, "bond_order": 0.98, "relaxed_force_constant_N_per_m": 194, "ligand's_intrinsic_charge_e": -0.27}], "angles_degrees": {"Br–In–Br": [120]}, "centre's_charge_e": {"intrinsic": 0.81, "Bader": 1.43}, "dipole_moment_D": 0.01, "highest_filled_level_eV": -8.71, "orbital_gap_eV": 5.73, "zero_point_energy_kJ_per_mol": 5.9, "entropy_at_298_K_J_per_mol_K": 365, "strongest_harmonic_infrared_bands_[cm⁻¹,km/mol]": [[285, 93]], "atoms_Å": "In 0.000 0.000 0.000; Br 0.646 -1.495 -1.812; Br -0.033 2.409 -0.359; Br -0.618 -0.919 2.170"}}, {"species": "HNMe2", "name": "dimethylamine", "formula": "C2H7N", "smiles": "CNC", "spin": "singlet"}], "run_times": ["search over shapes, conformers and spins, with the learned potential OrbMol-v2, 3 runs (4 to 14 atoms): 16 to 78 s each on 4 vCPUs (AMD EPYC).", "PBE0-D3(BJ) relaxations and vibrations, in the DFT code (14 atoms): 351 s on 8 vCPUs (AMD EPYC).", "single points in four functionals, with PBE0's charges and bond orders, in the DFT code (14 atoms): 167 s on 8 vCPUs (AMD EPYC).", "PBE0-D3(BJ) relaxations and vibrations, in the DFT code, 2 runs (4 to 10 atoms): 17 to 284 s each on 4 vCPUs (AMD EPYC).", "single points in four functionals, with PBE0's charges and bond orders, in the DFT code, 2 runs (4 to 10 atoms): 28 to 57 s each on 4 vCPUs (AMD EPYC).", "PBE0 single points without and with spin–orbit coupling, in the DFT code (14 atoms): 20 s on 8 vCPUs (AMD EPYC).", "CCSD(T) in a triple-zeta basis, and MP2 in a quadruple-zeta one, in the DFT code (14 atoms): 296 s on 32 vCPUs (AMD EPYC).", "PBE0 single points without and with spin–orbit coupling, in the DFT code, 2 runs (4 to 10 atoms): 4 to 7 s each on 4 vCPUs (AMD EPYC).", "CCSD(T) in a triple-zeta basis, and MP2 in a quadruple-zeta one, in the DFT code (4 atoms): 29 s on 16 vCPUs (AMD EPYC).", "CCSD(T) in a triple-zeta basis, and MP2 in a quadruple-zeta one, in the DFT code (10 atoms): 11 s on 8 vCPUs (AMD EPYC).", "PBE0-D3(BJ) single points of the two unrelaxed fragments, in the DFT code (4 atoms): 17 s on 4 vCPUs (AMD EPYC)."]}